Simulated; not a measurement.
{"formula": "KTl(CN)4", "space_group": "I4_1/a", "property": "refractive index and optical absorption", "method": {"name": "r²SCAN by independent particles, moved to HSE06's gap, without excitons, local fields, phonons or spin–orbit coupling", "program": "dft", "known_error": "In our tests on 54 crystals with direct gaps over 1.2 eV, it missed the refractive index measured below the gap by 3% on average, while Abbe numbers were about a quarter too high, and absorption near the edge was often only half the measured."}, "notes": ["If p, d or f levels of Tl form a band edge, spin–orbit coupling mixes them, which can brighten a weak or forbidden transition, though not one that parity forbids.", "The onsets share the error of HSE06's gap. In our tests on 19 crystals other than halides to which it gave over 6 eV, HSE06 missed the measured gap, mostly an edge of absorption, by 0.65 eV on average, and was usually too narrow.", "Coordinates of k are in the reciprocal axes of the conventional cell.", "The remaining notes are on the crystal's structure and ground state.", "The gap in r²SCAN is typically 20 to 30% too narrow, by our tests."], "structure": {"origin_choice": 2, "cell": {"a": 7.484, "c": 14.771}, "sites": [["K", "4a", 0, 0.25, 0.125], ["Tl", "4b", 0, 0.25, 0.625], ["C", "16f", 0.1537, 0.0653, 0.7105], ["N", "16f", 0.2179, 0.0149, 0.0053]], "relaxed_in": "r²SCAN", "starting_structure": "a measured one from the Crystallography Open Database"}, "values": {"refractive_index_at_long_wavelengths": 1.58, "electronic_permittivity": 2.49, "refractive_index_at_589_nm": 1.6, "birefringence_at_long_wavelengths": 0.001, "birefringence_at_589_nm": 0.001, "abbe_number": 45, "onset_of_direct_absorption_at_1_per_μm_eV": 7.27, "onset_above_band_gap_eV": 0.13, "onset_of_direct_absorption_at_10_per_μm_eV": 7.31, "direct_absorption_at_589_nm_per_μm": 0, "efficiency_of_an_ideal_solar_cell_0.5_μm_thick_by_direct_absorption_percent": 0.0}, "ground_state": {"method": "r²SCAN", "program": "dft", "energy_above_hull_meV_per_atom": 493, "magnetic_order": "none"}, "notes_on_the_results": {"notes": ["Every transition is moved up by 1.19 eV, which makes the least direct gap 7.27 eV, as in HSE06. The band gap in HSE06 is 7.14 eV, and without phonons nothing is absorbed between the two.", "The transition across r²SCAN's least direct gap, at a point near k = (0.12, 0.05, 0), is weak: its Kane energy 2|p|²/m is 0.40 eV, as a mean over polarisations (0.00 across c and 1.2 along c). The first transition at that point whose mean Kane energy is 1 eV or more lies 0.42 eV higher. But absorption is strong just above that gap, so the transition across the least direct gap doesn't describe the edge.", "Up to 14 eV, the mean ε₂, smoothed by 0.1 eV, has peaks of 2.8 at 7.6 eV, 5.0 at 9.0 eV and 2.3 at 11.8 eV."]}, "run_times": {"this_property": ["HSE06 single point with band energies (20 atoms, 16 k-points, bands at 3 k-points): 35 s on 16 vCPUs (Intel Xeon).", "r²SCAN single point with independent-particle optics (20 atoms, 4×4×4 k-mesh, 143 bands, k·p interpolation between the k-points): 86 s on 4 vCPUs (Intel Xeon).", "r²SCAN single point with independent-particle optics (20 atoms, 4×4×4 k-mesh, 1 k-point for the optics, 52 empty bands): 31 s on 4 vCPUs (Intel Xeon).", "Together these used 17 vCPU-minutes."]}}